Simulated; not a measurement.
{"formula": "Rh4IrZn5", "space_group": "P4/mmm", "property": "electric field gradients and quadrupole couplings", "method": {"name": "r²SCAN", "program": "dft", "known_error": "In our tests on 74 crystals, 83 quadrupole couplings of various elements lay typically 10% from the measured ones, and within 25% four times in five, though small ones can be far off."}, "notes": ["Spin–orbit coupling is left out, which can move the gradients at and beside Ir. In our tests it moved some heavy elements' by next to nothing, and Bi's in Bi₂Se₃ by over half."], "caution": "Some of these results are doubtful; see the notes after them.", "values": {"sites": null}, "structure": {"cell": {"a": 2.987, "c": 14.959}, "sites": [["Rh", "2g", 0, 0, 0.2009], ["Rh", "2g", 0, 0, 0.4001], ["Ir", "1a", 0, 0, 0], ["Zn", "1d", 0.5, 0.5, 0.5], ["Zn", "2h", 0.5, 0.5, 0.1014], ["Zn", "2h", 0.5, 0.5, 0.3006]], "relaxed_in": "r²SCAN", "starting_structure": "a calculated one from the Alexandria database"}, "ground_state": {"method": "r²SCAN", "program": "dft", "energy_above_hull_meV_per_atom": 18, "magnetic_order": "none"}, "notes_on_the_results": {"notes": ["The gradients are for atoms at rest. Vzz is the tensor's principal value of largest size, in 10²¹ V/m², and η its asymmetry. C_Q is the size of eQVzz/h, for ¹⁹¹Ir, which has spin 3/2 and Q = +816 mb (Stone, IAEA, INDC(NDS)-0833, 2021). A site's number counts its element's sites in the structure's order. None is given as a value, since a gradient at Ir didn't settle.", "The gradient at Ir didn't settle, since its Vzz of about +0.33 changes by 0.13 on a coarser mesh of k-points.", "Vzz at other sites: Rh1 +0.01, Rh2 −0.25, Zn1 +0.01, Zn2 −0.06, Zn3 +0.04. Vzz at Rh1 is unsure, since it changes much with the k-points.", "At another element's site that isn't called unsure, a coarser mesh of k-points may change the gradient by up to a quarter, or by 0.04 × 10²¹ V/m² where it is small."]}, "run_times": {"this_property": ["r²SCAN single point with electric field gradients (10 atoms, 2,888 k-points, 800 eV cutoff): 52 s on 16 vCPUs (AMD EPYC).", "r²SCAN single point with electric field gradients (10 atoms, 1,350 k-points, 800 eV cutoff): 85 s on 4 vCPUs (AMD EPYC).", "Together these used 20 vCPU-minutes."]}}